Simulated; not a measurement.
{"formula": "Cs5RuO4F2", "space_group": "Amm2", "property": "refractive index and optical absorption", "method": {"name": "r²SCAN+rVV10 by independent particles, moved to HSE06's gap, without excitons, local fields, phonons or spin–orbit coupling", "program": "dft", "known_error": "We have no test on magnets, and in our tests on 54 other crystals with direct gaps over 1.2 eV, it missed the refractive index measured below the gap by 3% on average."}, "notes": ["The onsets share the error of HSE06's gap. In our one test on a magnet of a 4d or 5d metal HSE06's gap was about 2 eV wider than the measured one, and in 44 magnetic insulators of 3d metals it missed by 0.7 eV on average.", "Coordinates of k are in the reciprocal axes of the conventional cell.", "The remaining notes are on the crystal's structure and ground state.", "Without a U, the gap in r²SCAN+rVV10 of a compound with moments on an open d shell can be several times too narrow.", "r²SCAN+rVV10 can choose the wrong magnetic order, or give one to a crystal that really has none."], "caution": "Some of these results are doubtful; see the notes after them.", "values": {"refractive_index_at_long_wavelengths": 1.74, "electronic_permittivity": 3.02, "refractive_index_at_589_nm": 1.79, "refractive_index_at_589_nm_by_polarisation": {"along a": 1.8, "along b": 1.79, "along c": 1.77}, "birefringence_at_long_wavelengths": 0.009, "birefringence_at_589_nm": 0.023, "abbe_number": null, "onset_of_direct_absorption_at_1_per_μm_eV": 2.74, "onset_above_band_gap_eV": 0.97, "onset_of_direct_absorption_at_10_per_μm_eV": 3.16, "direct_absorption_at_589_nm_per_μm": 0, "efficiency_of_an_ideal_solar_cell_0.5_μm_thick_by_direct_absorption_percent": 5.9}, "structure": {"cell": {"a": 8.37, "b": 10.336, "c": 6.974}, "sites": [["Cs", "2a", 0, 0, 0], ["Cs", "8f", 0.2659, 0.1834, 0.4873], ["Ru", "2b", 0.5, 0, -0.0129], ["O", "4c", 0.3263, 0, 0.1463], ["O", "4e", 0.5, 0.1367, 0.8192], ["F", "4d", 0, 0.2301, 0.744]], "relaxed_in": "r²SCAN+rVV10", "starting_structure": "a calculated one from the Alexandria database"}, "ground_state": {"method": "r²SCAN+rVV10", "program": "dft", "energy_above_hull_meV_per_atom": 56, "magnetic_order": "ferromagnetic", "kind_of_order_is_decided_in_this_method": false}, "notes_on_the_results": {"notes": ["Every transition is moved up by 1.44 eV, which makes the least direct gap 1.79 eV, as in HSE06. The band gap in HSE06 is 1.77 eV, and without phonons nothing is absorbed between the two.", "The transition across r²SCAN+rVV10's least direct gap, at a point near k = (0, 0, 0.56), is forbidden or nearly so: its Kane energy 2|p|²/m is under 0.01 eV. No transition at that point up to 3.0 eV higher has a mean Kane energy of 1 eV.", "Direct absorption that is under 1 per μm, but can still matter in a thick piece, begins at the least direct gap of 1.79 eV.", "Some polarisation reaches 1 per μm at 2.69 eV, and at 3.12 eV all of them do, a spread of 0.43 eV. By axis, it is first reached at 2.69 eV along a, 2.71 eV along b and 3.12 eV along c.", "Up to 9 eV, the mean ε₂, smoothed by 0.1 eV, has 6 peaks, of which the lowest in energy and the most prominent are 0.90 at 3.2 eV, 1.6 at 4.9 eV, 2.0 at 7.1 eV and 2.8 at 7.9 eV.", "The mean index rises by 0.0730 from 656 to 486 nm, for an Abbe number of 10.8, which doesn't count, since the crystal absorbs at or near those wavelengths.", "Sunlight (AM1.5G) offers 20.5 mA/cm² above the band gap of 1.77 eV, of which a film 500 nm thick on a mirror, with no reflection at its front, absorbs 4.5. With only the radiative loss of a perfect absorber with that gap, a film's efficiency would be 5.9%. That is as uncertain as the absorption near the edge.", "The shift exceeds the gap that it corrects, so the strength of the absorption near the edge is uncertain. Where that absorption is strong, the index is uncertain too, even at long wavelengths. In a magnet one shift for all transitions is crude, and those within an ion's own shell, which colour many such crystals, are missing.", "The remaining notes are on the crystal's structure and ground state.", "The magnetic order is undecided, since the lowest states are too close to rank with confidence.", "The ground state leaves out spin–orbit coupling, which is strong on Ru, and can change or remove the moments, and with them the order and any gap."]}, "run_times": {"this_property": ["HSE06 single point with band energies (12 atoms, 36 k-points, bands at 5 k-points, spin-polarised): 85 s on 16 vCPUs (Intel Xeon).", "r²SCAN+rVV10 single point with independent-particle optics (12 atoms, 144 k-points, 72-point k-mesh for the optics, 111 bands, k·p interpolation between the k-points, spin-polarised): 49 s on 16 vCPUs (Intel Xeon).", "r²SCAN+rVV10 single point with independent-particle optics (12 atoms, 144 k-points, 1 k-point for the optics, 21 empty bands, spin-polarised): 63 s on 16 vCPUs (Intel Xeon).", "Together these used 53 vCPU-minutes."]}}